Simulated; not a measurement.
{"formula": "HfVGa", "space_group": "Imma", "property": "magnetic moments under pressure", "method": {"name": "r²SCAN, from cells of slightly less and more volume with the shape and atoms relaxed, at 0 K", "program": "dft", "known_error": "In our tests of r²SCAN on three strongly magnetic metals, the net moment's fall with pressure was within 12% of the measured one in two of them, but three times too small in YFe₂, and in 29 crystals whose d ln m/d ln V was 1 or more, another meta-GGA found no magnetic order in half, and typically differed by a factor of two in the rest."}, "notes": ["r²SCAN can give V, Cr or Mn moments that are too large, or that the real metal lacks, and may then make it far too soft. In one test, on ten metals in which a third or more of the atoms were of those elements and had at least 1 μB, three bulk moduli were 24 to 43% below the measured ones, and the rest within 18%.", "The values leave out spin–orbit coupling.", "The remaining notes are on the crystal's structure and ground state.", "r²SCAN can give a metal moments that are too large, or that the real one lacks, and can choose the wrong order.", "r²SCAN's large moments on V made several metals' volumes over 5% too large in our tests."], "caution": "The crystal's structure or ground state is in some doubt; see the notes after the results.", "values": {"log_moment_slope_with_log_volume": 2.72, "hydrostatic_bulk_modulus_GPa": 120}, "structure": {"cell": {"a": 5.162, "b": 5.258, "c": 7.463}, "sites": [["Hf", "4e", 0, 0.25, 0.6144], ["V", "4c", 0.25, 0.25, 0.25], ["Ga", "4a", 0, 0, 0]], "relaxed_in": "r²SCAN", "starting_structure": "a calculated one from the Alexandria database"}, "ground_state": {"method": "r²SCAN", "program": "dft", "energy_above_hull_meV_per_atom": 39, "magnetic_order": "ferrimagnetic"}, "notes_on_the_results": {"notes": ["With 2% less and more volume (steps of 0.02 in ln V), and the shape and atoms relaxed, in the same magnetic order, the pressure changes by +2.48 and −2.33 GPa, which is a bulk modulus of 120 GPa. Each 1% of volume changes a by 0.46%, b by 0.30% and c by 0.25%.", "The integral of the spin density's size, which is 0.80 μB per atom, changes by −5.89% when squeezed and by +5.01% when stretched, so d ln m/d ln V is 2.72. The net moment changes by −0.003 and −0.008 μB per formula unit.", "The remaining notes are on the crystal's structure and ground state.", "Another structure of this formula, one built by analogy with a form of HfVSi, in space group P4/nmm, lies 24 meV per atom below the crystal.", "In its magnetic order, a distortion shifts atoms by up to 0.02 Å, which is averaged out in the structure that is given."]}, "run_times": {"this_property": ["r²SCAN relaxation in a fixed cell, 8 runs (12 atoms, 420 k-points, spin-polarised): from 57 s (1 step) to 1.9 min (4 steps) on 16 vCPUs (Intel Xeon), summing to 11 min."]}}